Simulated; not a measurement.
{"formula": "C3H6BiI2NS2", "space_group": "C2/c", "property": "electric field gradients and quadrupole couplings", "method": {"name": "r²SCAN+rVV10", "program": "dft", "known_error": "In our tests on 74 crystals, 83 quadrupole couplings of various elements lay typically 10% from the measured ones, and within 25% four times in five, though small ones can be far off."}, "notes": ["The gradients are for atoms at rest. Vzz is the tensor's principal value of largest size. A coupling is the size of eQVzz/h, for the isotope's tabulated quadrupole moment Q (Stone, IAEA, INDC(NDS)-0833, 2021, and for Bi arXiv:2503.19488). A site's number counts its element's sites in the structure's order. The gradients are calculated with harder PAW data than usual, which can change the gradients at elements other than Bi by about a tenth.", "Spin–orbit coupling is left out, which can move the gradients at and beside Bi and I. In our tests it moved some heavy elements' by next to nothing, and Bi's in Bi₂Se₃ by over half.", "Our tests had no ²H, and no ¹⁴N in a molecule. Where water or a CH₃, NH₃ or NH₄ group turns, a measured coupling is an average, and can be far smaller.", "The remaining notes are on the crystal's structure and ground state.", "Without spin–orbit coupling, the gap in r²SCAN+rVV10 of a compound of Pb, Bi or Po can be far wider than the real one, as it is in PbTe and Bi₂Te₃.", "With spin–orbit coupling a gap in r²SCAN+rVV10 is usually too narrow, so it needn't be nearer the real one than the gap without."], "caution": "Some of these results are doubtful; see the notes after them.", "structure": {"cell": {"a": 23.855, "b": 11.144, "c": 8.033, "beta": 92.84}, "sites": [["N", "8f", 0.1586, 0.0087, 0.2661], ["H", "8f", 0.096, 0.1241, 0.7773], ["H", "8f", 0.1086, 0.0716, 0.5738], ["H", "8f", 0.1581, 0.1673, 0.6802], ["H", "8f", 0.224, 0.0583, 0.4372], ["H", "8f", 0.1995, 0.0927, 0.9527], ["H", "8f", 0.2421, -0.0507, 0.288], ["Bi", "8f", 0.0904, 0.375, 0.187], ["C", "8f", 0.1283, 0.0945, 0.6946], ["C", "8f", 0.1399, 0.1195, 0.2406], ["C", "8f", 0.2091, 0.02, 0.8675], ["S", "8f", 0.0769, 0.1418, 0.1297], ["S", "8f", 0.1764, 0.2438, 0.3164], ["I", "8f", 0.0331, 0.3357, 0.5218], ["I", "8f", 0.1623, 0.4111, 0.8813]], "relaxed_in": "r²SCAN+rVV10", "starting_structure": "a measured one from the Crystallography Open Database"}, "values": {"sites": {"N": {"Vzz_1e21_V_per_m2": -6.63, "asymmetry": 0.08, "isotope": "14N", "quadrupole_coupling_size_MHz": 3.28, "highest_NQR_line_MHz": 2.53}, "H1": {"Vzz_1e21_V_per_m2": 2.62, "asymmetry": 0.07, "isotope": "2H", "quadrupole_coupling_size_MHz": 0.181, "highest_NQR_line_MHz": 0.139}, "H2": {"Vzz_1e21_V_per_m2": 2.68, "asymmetry": 0.08, "isotope": "2H", "quadrupole_coupling_size_MHz": 0.185, "highest_NQR_line_MHz": 0.143}, "H3": {"Vzz_1e21_V_per_m2": 2.66, "asymmetry": 0.09, "isotope": "2H", "quadrupole_coupling_size_MHz": 0.184, "highest_NQR_line_MHz": 0.142}, "H4": {"Vzz_1e21_V_per_m2": 2.68, "asymmetry": 0.08, "isotope": "2H", "quadrupole_coupling_size_MHz": 0.186, "highest_NQR_line_MHz": 0.143}, "H5": {"Vzz_1e21_V_per_m2": 2.64, "asymmetry": 0.07, "isotope": "2H", "quadrupole_coupling_size_MHz": 0.183, "highest_NQR_line_MHz": 0.14}, "H6": {"Vzz_1e21_V_per_m2": 2.64, "asymmetry": 0.08, "isotope": "2H", "quadrupole_coupling_size_MHz": 0.182, "highest_NQR_line_MHz": 0.14}, "Bi": {"Vzz_1e21_V_per_m2": -22.3, "asymmetry": 0.34, "Vzz_axis": "at 29° to its shortest bond (to S)", "isotope": "209Bi", "quadrupole_coupling_size_MHz": 228, "highest_NQR_line_MHz": 37.6}, "C1": {"Vzz_1e21_V_per_m2": 3.82, "asymmetry": 0.07}, "C2": {"Vzz_1e21_V_per_m2": 2.79, "asymmetry": 0.08}, "C3": {"Vzz_1e21_V_per_m2": 3.65, "asymmetry": 0.1}, "S1": {"Vzz_1e21_V_per_m2": 17.5, "asymmetry": 0.37, "isotope": "33S", "quadrupole_coupling_size_MHz": 29.3, "highest_NQR_line_MHz": 15.0}, "S2": {"Vzz_1e21_V_per_m2": 17.8, "asymmetry": 0.47, "isotope": "33S", "quadrupole_coupling_size_MHz": 29.8, "highest_NQR_line_MHz": 15.5}, "I1": {"Vzz_1e21_V_per_m2": -26.6, "asymmetry": 0.95, "isotope": "127I", "quadrupole_coupling_size_MHz": 443, "highest_NQR_line_MHz": 118}, "I2": {"Vzz_1e21_V_per_m2": -31.3, "asymmetry": 0.87, "isotope": "127I", "quadrupole_coupling_size_MHz": 521, "highest_NQR_line_MHz": 141}}}, "ground_state": {"method": "r²SCAN+rVV10", "program": "dft", "energy_above_hull_meV_per_atom": 146, "magnetic_order": "none"}, "notes_on_the_results": {"notes": ["By Löwdin's projections, Bi's p orbital along the axis of Vzz holds 0.76 electrons, and the two across it 0.74 each on average. These counts move charge from anions to cations, so they compare only between sites with like neighbours, and to about 0.03 electron. In our tests an imbalance of under 0.2 electron followed the gradient poorly.", "Where the asymmetry is near 1, Vzz's sign and axis say little.", "The remaining notes are on the crystal's structure and ground state.", "The ground state's band edges weren't searched for again with spin–orbit coupling, so its gap with that may be too wide."]}, "run_times": {"this_property": ["r²SCAN+rVV10 single point with electric field gradients (60 atoms, 48 k-points, 800 eV cutoff): 2.0 min on 16 vCPUs (AMD EPYC).", "r²SCAN+rVV10 single point (60 atoms, 48 k-points): 65 s on 16 vCPUs (AMD EPYC).", "Together these used 49 vCPU-minutes."]}}